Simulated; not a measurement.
{"series": "Core levels after adsorption of MeOH on hydroxylated crystalline oxides", "what_changes": "the oxide", "about": "These values are gathered from the members' own records, and the series may have further members that aren't given here. A pair of members is compared in the methods that have both. The methods disagree on it if two put it in opposite orders, each by more than any stated margin, and it's otherwise too close to tell if one is within that margin. Signs are counted likewise. A percentage is null where the mean size is within the margin. Agreement between methods doesn't show that they're right.", "quantities": [{"quantity": "O 1s binding energy from the clean face's vacuum level, in eV", "methods_and_checks": ["Plane-wave PAW DFT in VASP 6.6.1, as the difference of total energies with and without a core hole, corrected on a surface for the hole's periodic images. Each functional takes the same structure, which r²SCAN+rVV10 in our DFT code relaxed, mostly from a learned potential's proposal. Each element's binding energies are tied to one measured line, so the functionals' agreement on their size shows little, and it's their changes between members that test them. The runs have a frozen core, and on our test molecules r²SCAN's 2p shifts of Al, Si, P and S were on average 6 to 7% larger than all-electron PySCF's, by up to 0.6 eV, and some metals' were off by as large a share or more. A small shift whose initial- and final-state parts nearly cancel can be off by a larger one. A member with unlike atoms of an element gives the sort that its note names. Unless the quantity names an element, that atom can be of another element from one member to the next, as the one that binds comes first. Outside metals each face has its own zero, its vacuum level, so a change of binding energy between faces includes that of their potentials, and spectra wouldn't show it as it stands. Members can differ in their site and coverage, and their own records have the known errors."], "members": [{"member": "hydroxylated α-Al₂O₃(0001), with 15.3 bridging OH per nm²", "note": "1s of O in MeOH (which has no bond to the surface), bonded to H and C", "r²SCAN": 536.86, "HSE06": 536.84, "PBEsol": 536.9}, {"member": "α-cristobalite SiO₂(101) with 4.9 single silanols per nm²", "note": "1s of O in MeOH (which has no bond to the surface), bonded to H and C; its sort is unchecked against measurements", "r²SCAN": 539.13, "HSE06": 539.12, "PBEsol": 539.18}, {"member": "hydroxylated wurtzite ZnO(0001), with 5.6 bridging OH per nm²", "note": "1s of O in MeOH, bonded to H and C, and to Zn of the surface; its own record has a doubt", "r²SCAN": 536.01, "HSE06": 536.02, "PBEsol": 536.03}, {"member": "hydroxylated β-Ga₂O₃(010), with 5.8 terminal OH and 5.8 bridging OH per nm²", "note": "1s of O in MeOH, bonded to H and C, and to Ga of the surface; its sort is unchecked against measurements", "r²SCAN": 538.7, "HSE06": 538.72, "PBEsol": 538.62}, {"member": "hydroxylated monoclinic ZrO₂(-111), with 4.5 bridging OH per nm²", "note": "1s of O in MeOH, bonded to H and C, and to Zr of the surface; its sort is unchecked against measurements", "r²SCAN": 537.35, "HSE06": 537.34, "PBEsol": 537.39}, {"member": "hydroxylated hexagonal La₂O₃(0001), with 10.0 OH per nm²", "note": "1s of O in MeOH, bonded to H and C, and to La of the surface; its own record has a doubt; its sort is unchecked against measurements. Its energy was slow to settle, as La₂O₃'s is without a hole too.", "r²SCAN": 536.39, "HSE06": 536.39, "PBEsol": 536.39}, {"member": "hydroxylated monoclinic HfO₂(-111), with 2.3 terminal OH and 2.3 bridging OH per nm²", "note": "1s of O in MeOH, bonded to H and C, and to Hf of the surface; its sort is unchecked against measurements", "r²SCAN": 537.99, "HSE06": 538.0, "PBEsol": 538.0}], "agreement": {"margin": 0.1, "all methods": {"on_each_member's_sign": {"agree": 7, "disagree": 0}, "on_each_pair's_order": {"agree": 21, "disagree": 0}}, "HSE06 against r²SCAN": {"on_each_member's_sign": {"agree": 7, "disagree": 0}, "on_each_pair's_order": {"agree": 21, "disagree": 0}, "mean_difference": 0.0, "mean_absolute_difference_as_percent_of_the_mean_size": 0.0, "mean_absolute_difference_in_changes_between_members_as_percent_of_their_mean_size": 1.2}, "PBEsol against r²SCAN": {"on_each_member's_sign": {"agree": 7, "disagree": 0}, "on_each_pair's_order": {"agree": 21, "disagree": 0}, "mean_difference": 0.0114, "mean_absolute_difference_as_percent_of_the_mean_size": 0.0, "mean_absolute_difference_in_changes_between_members_as_percent_of_their_mean_size": 3.3}}}, {"quantity": "shift from free MeOH's O bonded to H and C, in eV", "methods_and_checks": ["Plane-wave PAW DFT in VASP 6.6.1, as the difference of total energies with and without a core hole, corrected on a surface for the hole's periodic images. Each functional takes the same structure, which r²SCAN+rVV10 in our DFT code relaxed, mostly from a learned potential's proposal. Each element's binding energies are tied to one measured line, so the functionals' agreement on their size shows little, and it's their changes between members that test them. The runs have a frozen core, and on our test molecules r²SCAN's 2p shifts of Al, Si, P and S were on average 6 to 7% larger than all-electron PySCF's, by up to 0.6 eV, and some metals' were off by as large a share or more. A small shift whose initial- and final-state parts nearly cancel can be off by a larger one. A member with unlike atoms of an element gives the sort that its note names. Unless the quantity names an element, that atom can be of another element from one member to the next, as the one that binds comes first. Outside metals each face has its own zero, its vacuum level, so a change of binding energy between faces includes that of their potentials, and spectra wouldn't show it as it stands. Members can differ in their site and coverage, and their own records have the known errors."], "members": [{"member": "hydroxylated α-Al₂O₃(0001), with 15.3 bridging OH per nm²", "note": "1s of O in MeOH (which has no bond to the surface), bonded to H and C; counted from free MeOH's O bonded to H and C", "r²SCAN": -2.25, "HSE06": -2.26, "PBEsol": -2.28}, {"member": "α-cristobalite SiO₂(101) with 4.9 single silanols per nm²", "note": "1s of O in MeOH (which has no bond to the surface), bonded to H and C; counted from free MeOH's O bonded to H and C; its sort is unchecked against measurements", "r²SCAN": 0.02, "HSE06": 0.02, "PBEsol": 0.0}, {"member": "hydroxylated wurtzite ZnO(0001), with 5.6 bridging OH per nm²", "note": "1s of O in MeOH, bonded to H and C, and to Zn of the surface; counted from free MeOH's O bonded to H and C; its own record has a doubt", "r²SCAN": -3.09, "HSE06": -3.08, "PBEsol": -3.15}, {"member": "hydroxylated β-Ga₂O₃(010), with 5.8 terminal OH and 5.8 bridging OH per nm²", "note": "1s of O in MeOH, bonded to H and C, and to Ga of the surface; counted from free MeOH's O bonded to H and C; its sort is unchecked against measurements", "r²SCAN": -0.41, "HSE06": -0.38, "PBEsol": -0.56}, {"member": "hydroxylated monoclinic ZrO₂(-111), with 4.5 bridging OH per nm²", "note": "1s of O in MeOH, bonded to H and C, and to Zr of the surface; counted from free MeOH's O bonded to H and C; its sort is unchecked against measurements", "r²SCAN": -1.75, "HSE06": -1.76, "PBEsol": -1.79}, {"member": "hydroxylated hexagonal La₂O₃(0001), with 10.0 OH per nm²", "note": "1s of O in MeOH, bonded to H and C, and to La of the surface; counted from free MeOH's O bonded to H and C; its own record has a doubt; its sort is unchecked against measurements. Its energy was slow to settle, as La₂O₃'s is without a hole too.", "r²SCAN": -2.72, "HSE06": -2.71, "PBEsol": -2.79}, {"member": "hydroxylated monoclinic HfO₂(-111), with 2.3 terminal OH and 2.3 bridging OH per nm²", "note": "1s of O in MeOH, bonded to H and C, and to Hf of the surface; counted from free MeOH's O bonded to H and C; its sort is unchecked against measurements", "r²SCAN": -1.11, "HSE06": -1.1, "PBEsol": -1.18}], "agreement": {"margin": 0.1, "all methods": {"on_each_member's_sign": {"agree": 6, "disagree": 0, "too_close_to_tell": 1}, "on_each_pair's_order": {"agree": 21, "disagree": 0}}, "HSE06 against r²SCAN": {"on_each_member's_sign": {"agree": 6, "disagree": 0, "too_close_to_tell": 1}, "on_each_pair's_order": {"agree": 21, "disagree": 0}, "mean_difference": 0.00571, "mean_absolute_difference_as_percent_of_the_mean_size": 0.7, "mean_absolute_difference_in_changes_between_members_as_percent_of_their_mean_size": 1.1}, "PBEsol against r²SCAN": {"on_each_member's_sign": {"agree": 6, "disagree": 0, "too_close_to_tell": 1}, "on_each_pair's_order": {"agree": 21, "disagree": 0}, "mean_difference": -0.0629, "mean_absolute_difference_as_percent_of_the_mean_size": 3.9, "mean_absolute_difference_in_changes_between_members_as_percent_of_their_mean_size": 3.3}}}, {"quantity": "C 1s binding energy from the clean face's vacuum level, in eV", "methods_and_checks": ["Plane-wave PAW DFT in VASP 6.6.1, as the difference of total energies with and without a core hole, corrected on a surface for the hole's periodic images. Each functional takes the same structure, which r²SCAN+rVV10 in our DFT code relaxed, mostly from a learned potential's proposal. Each element's binding energies are tied to one measured line, so the functionals' agreement on their size shows little, and it's their changes between members that test them. The runs have a frozen core, and on our test molecules r²SCAN's 2p shifts of Al, Si, P and S were on average 6 to 7% larger than all-electron PySCF's, by up to 0.6 eV, and some metals' were off by as large a share or more. A small shift whose initial- and final-state parts nearly cancel can be off by a larger one. A member with unlike atoms of an element gives the sort that its note names. Unless the quantity names an element, that atom can be of another element from one member to the next, as the one that binds comes first. Outside metals each face has its own zero, its vacuum level, so a change of binding energy between faces includes that of their potentials, and spectra wouldn't show it as it stands. Members can differ in their site and coverage, and their own records have the known errors."], "members": [{"member": "hydroxylated α-Al₂O₃(0001), with 15.3 bridging OH per nm²", "note": "1s of C in MeOH (which has no bond to the surface), bonded to 3 H and O", "r²SCAN": 291.06, "HSE06": 291.08, "PBEsol": 290.99}, {"member": "α-cristobalite SiO₂(101) with 4.9 single silanols per nm²", "note": "1s of C in MeOH (which has no bond to the surface), bonded to 3 H and O; its sort is unchecked against measurements", "r²SCAN": 292.7, "HSE06": 292.73, "PBEsol": 292.64}, {"member": "hydroxylated wurtzite ZnO(0001), with 5.6 bridging OH per nm²", "note": "1s of C in MeOH, bonded to 3 H and O; its own record has a doubt", "r²SCAN": 290.26, "HSE06": 290.34, "PBEsol": 290.12}, {"member": "hydroxylated β-Ga₂O₃(010), with 5.8 terminal OH and 5.8 bridging OH per nm²", "note": "1s of C in MeOH, bonded to 3 H and O; its sort is unchecked against measurements", "r²SCAN": 291.93, "HSE06": 292.0, "PBEsol": 291.78}, {"member": "hydroxylated monoclinic ZrO₂(-111), with 4.5 bridging OH per nm²", "note": "1s of C in MeOH, bonded to 3 H and O; its sort is unchecked against measurements", "r²SCAN": 291.26, "HSE06": 291.29, "PBEsol": 291.16}, {"member": "hydroxylated hexagonal La₂O₃(0001), with 10.0 OH per nm²", "note": "1s of C in MeOH, bonded to 3 H and O; its own record has a doubt; its sort is unchecked against measurements. Its energy was slow to settle, as La₂O₃'s is without a hole too.", "r²SCAN": 290.49, "HSE06": 290.55, "PBEsol": 290.36}, {"member": "hydroxylated monoclinic HfO₂(-111), with 2.3 terminal OH and 2.3 bridging OH per nm²", "note": "1s of C in MeOH, bonded to 3 H and O; its sort is unchecked against measurements", "r²SCAN": 291.58, "HSE06": 291.62, "PBEsol": 291.47}], "agreement": {"margin": 0.1, "all methods": {"on_each_member's_sign": {"agree": 7, "disagree": 0}, "on_each_pair's_order": {"agree": 21, "disagree": 0}}, "HSE06 against r²SCAN": {"on_each_member's_sign": {"agree": 7, "disagree": 0}, "on_each_pair's_order": {"agree": 21, "disagree": 0}, "mean_difference": 0.0471, "mean_absolute_difference_as_percent_of_the_mean_size": 0.0, "mean_absolute_difference_in_changes_between_members_as_percent_of_their_mean_size": 2.7}, "PBEsol against r²SCAN": {"on_each_member's_sign": {"agree": 7, "disagree": 0}, "on_each_pair's_order": {"agree": 21, "disagree": 0}, "mean_difference": -0.109, "mean_absolute_difference_as_percent_of_the_mean_size": 0.0, "mean_absolute_difference_in_changes_between_members_as_percent_of_their_mean_size": 4.1}}}, {"quantity": "shift from free MeOH's C bonded to 3 H and O, in eV", "methods_and_checks": ["Plane-wave PAW DFT in VASP 6.6.1, as the difference of total energies with and without a core hole, corrected on a surface for the hole's periodic images. Each functional takes the same structure, which r²SCAN+rVV10 in our DFT code relaxed, mostly from a learned potential's proposal. Each element's binding energies are tied to one measured line, so the functionals' agreement on their size shows little, and it's their changes between members that test them. The runs have a frozen core, and on our test molecules r²SCAN's 2p shifts of Al, Si, P and S were on average 6 to 7% larger than all-electron PySCF's, by up to 0.6 eV, and some metals' were off by as large a share or more. A small shift whose initial- and final-state parts nearly cancel can be off by a larger one. A member with unlike atoms of an element gives the sort that its note names. Unless the quantity names an element, that atom can be of another element from one member to the next, as the one that binds comes first. Outside metals each face has its own zero, its vacuum level, so a change of binding energy between faces includes that of their potentials, and spectra wouldn't show it as it stands. Members can differ in their site and coverage, and their own records have the known errors."], "members": [{"member": "hydroxylated α-Al₂O₃(0001), with 15.3 bridging OH per nm²", "note": "1s of C in MeOH (which has no bond to the surface), bonded to 3 H and O; counted from free MeOH's C bonded to 3 H and O", "r²SCAN": -1.44, "HSE06": -1.44, "PBEsol": -1.49}, {"member": "α-cristobalite SiO₂(101) with 4.9 single silanols per nm²", "note": "1s of C in MeOH (which has no bond to the surface), bonded to 3 H and O; counted from free MeOH's C bonded to 3 H and O; its sort is unchecked against measurements", "r²SCAN": 0.2, "HSE06": 0.2, "PBEsol": 0.16}, {"member": "hydroxylated wurtzite ZnO(0001), with 5.6 bridging OH per nm²", "note": "1s of C in MeOH, bonded to 3 H and O; counted from free MeOH's C bonded to 3 H and O; its own record has a doubt", "r²SCAN": -2.24, "HSE06": -2.18, "PBEsol": -2.36}, {"member": "hydroxylated β-Ga₂O₃(010), with 5.8 terminal OH and 5.8 bridging OH per nm²", "note": "1s of C in MeOH, bonded to 3 H and O; counted from free MeOH's C bonded to 3 H and O; its sort is unchecked against measurements", "r²SCAN": -0.57, "HSE06": -0.52, "PBEsol": -0.7}, {"member": "hydroxylated monoclinic ZrO₂(-111), with 4.5 bridging OH per nm²", "note": "1s of C in MeOH, bonded to 3 H and O; counted from free MeOH's C bonded to 3 H and O; its sort is unchecked against measurements", "r²SCAN": -1.24, "HSE06": -1.23, "PBEsol": -1.32}, {"member": "hydroxylated hexagonal La₂O₃(0001), with 10.0 OH per nm²", "note": "1s of C in MeOH, bonded to 3 H and O; counted from free MeOH's C bonded to 3 H and O; its own record has a doubt; its sort is unchecked against measurements. Its energy was slow to settle, as La₂O₃'s is without a hole too.", "r²SCAN": -2.01, "HSE06": -1.97, "PBEsol": -2.12}, {"member": "hydroxylated monoclinic HfO₂(-111), with 2.3 terminal OH and 2.3 bridging OH per nm²", "note": "1s of C in MeOH, bonded to 3 H and O; counted from free MeOH's C bonded to 3 H and O; its sort is unchecked against measurements", "r²SCAN": -0.93, "HSE06": -0.9, "PBEsol": -1.01}], "agreement": {"margin": 0.1, "all methods": {"on_each_member's_sign": {"agree": 7, "disagree": 0}, "on_each_pair's_order": {"agree": 21, "disagree": 0}}, "HSE06 against r²SCAN": {"on_each_member's_sign": {"agree": 7, "disagree": 0}, "on_each_pair's_order": {"agree": 21, "disagree": 0}, "mean_difference": 0.0271, "mean_absolute_difference_as_percent_of_the_mean_size": 2.2, "mean_absolute_difference_in_changes_between_members_as_percent_of_their_mean_size": 2.9}, "PBEsol against r²SCAN": {"on_each_member's_sign": {"agree": 7, "disagree": 0}, "on_each_pair's_order": {"agree": 21, "disagree": 0}, "mean_difference": -0.0871, "mean_absolute_difference_as_percent_of_the_mean_size": 7.1, "mean_absolute_difference_in_changes_between_members_as_percent_of_their_mean_size": 4.1}}}, {"quantity": "shift from the substrate's own line, of a surface atom that the species has changed, in eV", "methods_and_checks": ["Plane-wave PAW DFT in VASP 6.6.1, as the difference of total energies with and without a core hole, corrected on a surface for the hole's periodic images. Each functional takes the same structure, which r²SCAN+rVV10 in our DFT code relaxed, mostly from a learned potential's proposal. Each element's binding energies are tied to one measured line, so the functionals' agreement on their size shows little, and it's their changes between members that test them. The runs have a frozen core, and on our test molecules r²SCAN's 2p shifts of Al, Si, P and S were on average 6 to 7% larger than all-electron PySCF's, by up to 0.6 eV, and some metals' were off by as large a share or more. A small shift whose initial- and final-state parts nearly cancel can be off by a larger one. A member with unlike atoms of an element gives the sort that its note names. Unless the quantity names an element, that atom can be of another element from one member to the next, as the one that binds comes first. Outside metals each face has its own zero, its vacuum level, so a change of binding energy between faces includes that of their potentials, and spectra wouldn't show it as it stands. Members can differ in their site and coverage, and their own records have the known errors."], "members": [{"member": "hydroxylated wurtzite ZnO(0001), with 5.6 bridging OH per nm²", "note": "2p3/2 of surface Zn bonded to 3 O, and to O of the species; its own record has a doubt. Its polar slab has a field that, by a PBEsol test of one ending, lowers the top's lines against the substrate's own by roughly 0.2 eV, which can be most of a shift.", "r²SCAN": 0.58, "HSE06": 0.67, "PBEsol": 0.5}, {"member": "hydroxylated β-Ga₂O₃(010), with 5.8 terminal OH and 5.8 bridging OH per nm²", "note": "2p3/2 of surface Ga bonded to 5 O, and to O of the species; its sort is unchecked against measurements", "r²SCAN": 0.09, "HSE06": 0.09, "PBEsol": 0.1}, {"member": "hydroxylated monoclinic ZrO₂(-111), with 4.5 bridging OH per nm²", "note": "3d5/2 of surface Zr bonded to 6 O, and to O of the species; its sort is unchecked against measurements", "r²SCAN": 0.05, "HSE06": 0.07, "PBEsol": 0.05}, {"member": "hydroxylated hexagonal La₂O₃(0001), with 10.0 OH per nm²", "note": "1s of surface O bonded to H and 2 La; its own record has a doubt; its sort is unchecked against measurements. Its energy was slow to settle, as La₂O₃'s is without a hole too.", "r²SCAN": 2.81, "HSE06": 2.85, "PBEsol": 2.58}, {"member": "hydroxylated monoclinic HfO₂(-111), with 2.3 terminal OH and 2.3 bridging OH per nm²", "note": "4f7/2 of surface Hf bonded to 6 O, and to O of the species; its sort is unchecked against measurements", "r²SCAN": 0.17, "HSE06": 0.19, "PBEsol": 0.16}], "agreement": {"margin": 0.1, "all methods": {"on_each_member's_sign": {"agree": 3, "disagree": 0, "too_close_to_tell": 2}, "on_each_pair's_order": {"agree": 8, "disagree": 0, "too_close_to_tell": 2}}, "HSE06 against r²SCAN": {"on_each_member's_sign": {"agree": 3, "disagree": 0, "too_close_to_tell": 2}, "on_each_pair's_order": {"agree": 8, "disagree": 0, "too_close_to_tell": 2}, "mean_difference": 0.034, "mean_absolute_difference_as_percent_of_the_mean_size": 4.6, "mean_absolute_difference_in_changes_between_members_as_percent_of_their_mean_size": 3.3}, "PBEsol against r²SCAN": {"on_each_member's_sign": {"agree": 3, "disagree": 0, "too_close_to_tell": 2}, "on_each_pair's_order": {"agree": 8, "disagree": 0, "too_close_to_tell": 2}, "mean_difference": -0.062, "mean_absolute_difference_as_percent_of_the_mean_size": 8.9, "mean_absolute_difference_in_changes_between_members_as_percent_of_their_mean_size": 9.3}}}]}